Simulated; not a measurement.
{"formula": "Dy2Fe14Al3", "space_group": "R-3m", "property": "Bader charges", "method": {"name": "r²SCAN, with Bader's analysis of the density", "program": "our DFT code", "known_error": "In our tests on ten compounds of lanthanides with 4f in the core, our DFT code's charge on the lanthanide was 0.03 to 0.08 e higher than VASP's, and no other element's differed by more."}, "notes": ["Sites are numbered by element in the order of the structure's list, and are given only where an element's atoms differ by 0.05 e or more.", "A Bader charge is not an oxidation state: in a salt it's usually smaller, and in an alloy it also counts how the atoms share the space.", "Our own script averages the atoms' charges, and gives any maximum of the density on a bond between two like atoms of a non-metal or metalloid to those atoms.", "Electrons between the atoms, as in an electride, count as an atom's unless the density has a maximum there.", "The remaining notes are on the crystal's structure and ground state.", "Dy is calculated as trivalent, with its 4f electrons held in the core, so their moment and levels are left out. Its PAW file is pslibrary's, regenerated with an added f projector that was set by agreement with VASP.", "r²SCAN puts the magnetic metals Cr, Fe and Co too low in energy beside many of their compounds, so one that has been made can seem unstable, most of all where that element is among its competing phases.", "r²SCAN can give a metal moments that are too large, or that the real one lacks, and can choose the wrong order."], "values": {"mean_charges_e": {"Dy": 1.56, "Fe": -0.52, "Al": 1.41}, "charges_of_unlike_sites_e": {"Fe1": -0.13, "Fe2": -0.47, "Fe3": -0.71}, "mean_basin_volumes_Å3": {"Dy": 16.1, "Fe": 15.2, "Al": 7.7}}, "structure": {"cell": {"a": 8.519, "c": 12.78}, "sites": [["Dy", "6c", 0, 0, 0.3484], ["Fe", "6c", 0, 0, 0.0937], ["Fe", "18f", 0.2947, 0, 0], ["Fe", "18h", 0.1658, 0.8342, 0.4938], ["Al", "9d", 0.5, 0, 0.5]], "relaxed_in": "r²SCAN", "starting_structure": "a calculated one from the Materials Project"}, "ground_state": {"method": "r²SCAN", "program": "our DFT code", "energy_above_hull_meV_per_atom": 86, "magnetic_order_without_4f_moments": "ferromagnetic"}, "run_times": {"this_property": ["Our DFT code, r²SCAN single point with Bader charges (19 atoms, 400 k-points, spin-polarised): 91 s on 16 vCPUs (AMD EPYC)."]}}